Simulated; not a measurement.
{"formula": "Cs2TeOF4", "space_group": "Cmcm", "property": "large polarons", "method": {"name": "r²SCAN, by Fröhlich's model and Feynman's solution of it, from the band masses, the Born charges and the vibrations at Γ", "program": "dft", "known_error": "In our tests on six simple semiconductors and halides, the electrons' coupling lay within 20% of the value that follows from measurements in five (listed by Devreese, arXiv:cond-mat/0004497) and was half of it in CuCl (whose measured phonon we took from memory), and holes, edges of d or f bands and compounds of Pb, Bi or Po weren't tested."}, "notes": ["Spin–orbit coupling is left out. Where an edge is made of the levels of Te, other than s levels, it can change that carrier's mass severalfold, and the other values change with the mass.", "Masses are in electron masses, at the polar phonons' energy from each band edge, and α is the Fröhlich coupling. The model leaves out short-range forces, which can trap a carrier whatever its α.", "Here k is in the reciprocal vectors of the cell that is given.", "The remaining notes are on the crystal's structure and ground state.", "The gap of a halide in r²SCAN is typically 25 to 35% too narrow, by our tests."], "structure": {"cell": {"a": 6.692, "b": 14.465, "c": 7.241}, "sites": [["Cs", "4c", 0, 0.0597, 0.25], ["Cs", "4c", 0, 0.741, 0.25], ["Te", "4c", 0, 0.3927, 0.25], ["O", "4c", 0, 0.2684, 0.25], ["F", "16h", 0.2242, 0.3901, 0.0507]], "relaxed_in": "r²SCAN", "starting_structure": "a measured one from the Crystallography Open Database"}, "values": {"electron_frohlich_coupling": 10.3, "electron_polaron_binding_meV": null, "electron_polaron_mass_m_e": null, "hole_frohlich_coupling": null, "hole_polaron_binding_meV": null, "hole_polaron_mass_m_e": null, "mean_longitudinal_polar_phonon_meV": 28}, "ground_state": {"method": "r²SCAN", "program": "dft", "energy_above_hull_meV_per_atom": 0, "magnetic_order": "none"}, "notes_on_the_results": {"notes": ["ε∞ is 2.44 and ε₀ is 7.92, and 1/ε∞ − 1/ε₀, as a mean over directions, is 0.282. The longitudinal polar modes that screen most lie between 13 and 57 meV. One mean stands for them only roughly.", "Electrons, at a point near k = (0, 0.98, 0.26): the conductivity mass is 2.2, and α uses ⟨√m⟩² = 2.3. Summed over the polar modes, α is 10.31, and with a mean phonon of 27 meV the length √(ħ/2mω) is 7.8 Å. The polaron is bound by 385 meV, and its mass is 380. The polaron's binding and mass count as no value, since so strongly coupled a carrier may well trap itself and hop, which a large polaron's model doesn't describe.", "Holes, at Γ: their bands are flat in some direction, so they have no mass, and the model doesn't apply."]}, "run_times": {"this_property": ["r²SCAN DFPT Γ-point phonons, permittivity and Born charges with their ground state (16 atoms, 36 k-points, further k-points of its own for the field's response): 36 s on 16 vCPUs (AMD EPYC).", "r²SCAN single point with band energies, 2 runs (16 atoms, 36 k-points): 10 s (bands at 56 k-points) and 14 s (bands at 204 k-points) on 16 vCPUs (AMD EPYC).", "r²SCAN single point with band energies, 4 runs (16 atoms, 36 k-points): from 10 s (bands at 1 k-point) to 16 s (bands at 10 k-points) on 4 vCPUs (AMD EPYC), summing to 50 s.", "Together these used 19 vCPU-minutes."]}}